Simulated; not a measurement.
{"formula": "CeHoH2I4", "space_group": "P-6m2", "property": "effective masses", "method": {"name": "r²SCAN+rVV10 without spin–orbit coupling or phonons, as the bare bands' conductivity masses, averaged over each edge's carriers at 300 K", "program": "Our DFT code and BoltzTraP2 26.3.1"}, "notes": ["A carrier's mass is the harmonic mean over directions.", "The distance to the next band is the least at one k-point, among the states within 0.1 eV of the edge.", "The masses are averaged over magnetic domains.", "A density-of-states mass is that of one band with both spins which would hold as many carriers.", "Spin–orbit coupling on its heavy atoms can change the masses markedly.", "Real 4f levels, which are left out, can lie within the gap, and then take the place of a band edge.", "The moments are held in their order, which a real crystal may have lost at 300 K. Another order, even of nearly the same energy, can halve or double a heavy mass.", "Values are capped at 50 mₑ. A heavier mass is only rough, and the interpolation's noise can make it far too light.", "Coordinates of k are in the reciprocal axes of the conventional cell.", "The remaining notes are on the crystal's structure and ground state.", "Ho is calculated as trivalent, with its 4f electrons held in the core, so their moment and levels are left out. Its PAW file is pslibrary's, regenerated with an added f projector that was set by agreement with VASP.", "r²SCAN leaves the 4f electron of trivalent Ce at the Fermi level, which can make an insulator a metal. A partly filled 4f shell has several states in r²SCAN, and a calculation can end in one that is up to 0.1 eV per atom above the lowest.", "The ground state leaves out spin–orbit coupling, which may narrow its gap.", "Beside the open 4f shell of trivalent Ce, Eu or Yb, the gap in r²SCAN+rVV10 usually opens at the 4f levels, and was 4 to 8 times too narrow in our tests on five oxides.", "r²SCAN+rVV10 can choose the wrong magnetic order, or give one to a crystal that really has none."], "caution": "Some of these results are doubtful; see the notes after them.", "values": {"electron_mass_mₑ": "over 50", "electron_masses_by_direction_mₑ": {"in the ab plane": 41, "along c": "over 50"}, "electron_density_of_states_mass_mₑ": 16, "effective_density_of_conduction_states_at_300_K_per_cm3": 1.6e+21, "conduction_bottom_at": "M", "distance_to_the_next_conduction_band_of_its_spin_eV": 0.08, "distance_to_the_conduction_bottom_of_the_other_spin_eV": 0.66, "hole_mass_mₑ": 21, "hole_masses_by_direction_mₑ": {"in the ab plane": 14, "along c": "over 50"}, "hole_density_of_states_mass_mₑ": 9.9, "effective_density_of_valence_states_at_300_K_per_cm3": 7.8e+20, "valence_top_at": "A", "distance_to_the_next_valence_band_of_its_spin_eV": 1.3, "distance_to_the_valence_top_of_the_other_spin_eV": 1.31}, "structure": {"cell": {"a": 4.054, "c": 15.465}, "sites": [["Ce", "1a", 0, 0, 0], ["Ho", "1b", 0, 0, 0.5], ["H", "1c", "1/3", "2/3", 0], ["H", "1f", "2/3", "1/3", 0.5], ["I", "2h", "1/3", "2/3", 0.3666], ["I", "2i", "2/3", "1/3", 0.1425]], "relaxed_in": "r²SCAN+rVV10", "starting_structure": "a calculated one from the Open Quantum Materials Database"}, "ground_state": {"method": "r²SCAN+rVV10", "program": "our DFT code", "energy_above_hull_meV_per_atom": 11, "magnetic_order_without_the_4f_moments_of_Ho": "ferromagnetic", "kind_of_order_is_decided_in_this_method": false}, "notes_on_the_results": {"notes": ["Electrons, whose edge lies at M: 41.1 mₑ in the ab plane and 2800 along c, with a harmonic mean of 61. Their density-of-states mass, that of one band with both spins which would hold as many carriers as all their valleys do, is 16.1 mₑ. At the edge's own wavevector, the next band of its spin lies 0.13 eV higher. Among the states within 0.1 eV of the edge, that vertical distance falls to about 0.08 eV. The other spin's edge lies about 0.66 eV higher.", "Holes, whose edge lies at A: 14.3 mₑ in the ab plane and 6700 along c, with a harmonic mean of 21.4. Their density-of-states mass, that of one band with both spins which would hold as many carriers as all their valleys do, is 9.86 mₑ. At the edge's own wavevector, the next band of its spin lies 1.36 eV lower. Among the states within 0.1 eV of the edge, that vertical distance falls to about 1.30 eV. The other spin's edge lies about 1.31 eV lower.", "HSE06 puts the conduction bottom near k = (0.2, 0.07, 0), so the electrons' masses may differ from these.", "HSE06 puts the valence top at M, so the holes' masses may differ from these.", "The gap of these bands, 0.80 eV, is well under HSE06's, 3.33, so their edges may be other states than the real ones, or have other shapes.", "The conduction band may be cerium's 4f, which r²SCAN misplaces.", "The remaining notes are on the crystal's structure and ground state.", "The magnetic order is undecided, since an order that lay near or below parallel spins in rougher runs has no final run on this structure.", "A distortion to a lower symmetry shifts atoms by up to 0.01 Å, which is averaged out in the structure that is given.", "A further run in VASP shows that spin–orbit coupling may open, close or invert a gap in the ground state."], "on_the_method": {"known_error": "We have no test on magnets or on bands as narrow as its electrons' and holes', whose masses depend strongly on the functional, and whose real carriers often hop as small polarons."}}, "run_times": {"this_property": ["Our DFT code, r²SCAN+rVV10 single point with band energies, 5 runs (8 atoms, 200 k-points, spin-polarised): from 66 s (bands at 62 k-points) to 3.0 min (bands at 320 k-points) on 16 vCPUs (Intel Xeon), summing to 9.4 min.", "BoltzTraP2, band interpolation and Boltzmann transport (8 atoms, 4 bands, 62 irreducible k-points): 3 s on 4 vCPUs (Intel Xeon).", "Together these used 2.5 vCPU-hours."]}}